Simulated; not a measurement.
{"series": "Ions by the loss of Cl from AsClX2, in the gas", "what_changes": "the ligand X", "about": "These values are gathered from the members' own records, and the series may have further members that aren't given here. A pair of members is compared in the methods that have both. The methods disagree on it if two put it in opposite orders, each by more than any stated margin, and it's otherwise too close to tell if one is within that margin. Signs are counted likewise. A percentage is null where the mean size is within the margin. Agreement between methods doesn't show that they're right.", "quantities": [{"quantity": "the threshold at 0 K of dissociative attachment, with the electron on what is lost, in eV", "methods_and_checks": ["A threshold is the least energy that an electron has to bring for the parts at rest, with no barrier or resonance calculated, and a negative one means that the step gives out energy. Single points in PySCF, in a triple-zeta basis with diffuse functions (quadruple zeta for CCSD(T)), on ωB97X-D3(BJ) structures, with a shared spin–orbit shift and, unless the value is vertical, zero-point energy. A member may never have been made. Each ion has the lowest form that any start reached. Other isomers weren't searched for, and may lie lower. Thresholds of attachment aren't checked against measurements."], "members": [{"member": "e⁻ + AsH2Cl → AsH2 + Cl⁻ (X = H)", "ωB97M-V": -0.45, "PBE0-D3(BJ)": -0.38, "r²SCAN-D4": -0.46, "B2GP-PLYP-D3(BJ)": -0.44, "CCSD(T)": -0.45}, {"member": "e⁻ + AsF2Cl → AsF2 + Cl⁻ (X = F)", "ωB97M-V": -0.11, "PBE0-D3(BJ)": -0.05, "r²SCAN-D4": -0.04, "B2GP-PLYP-D3(BJ)": -0.1, "CCSD(T)": -0.06}, {"member": "e⁻ + AsClBr2 → AsBr2 + Cl⁻ (X = Br)", "ωB97M-V": -0.5, "PBE0-D3(BJ)": -0.42, "r²SCAN-D4": -0.46, "B2GP-PLYP-D3(BJ)": -0.46, "CCSD(T)": -0.47}], "agreement": {"margin": 0.05, "all methods": {"on_each_member's_sign": {"agree": 2, "disagree": 0, "too_close_to_tell": 1}, "on_each_pair's_order": {"agree": 2, "disagree": 0, "too_close_to_tell": 1}}, "PBE0-D3(BJ) against ωB97M-V": {"on_each_member's_sign": {"agree": 2, "disagree": 0, "too_close_to_tell": 1}, "on_each_pair's_order": {"agree": 2, "disagree": 0, "too_close_to_tell": 1}, "mean_difference": 0.07, "mean_absolute_difference_as_percent_of_the_mean_size": 19.8, "mean_absolute_difference_in_changes_between_members_as_percent_of_their_mean_size": 5.1}, "r²SCAN-D4 against ωB97M-V": {"on_each_member's_sign": {"agree": 2, "disagree": 0, "too_close_to_tell": 1}, "on_each_pair's_order": {"agree": 2, "disagree": 0, "too_close_to_tell": 1}, "mean_difference": 0.0333, "mean_absolute_difference_as_percent_of_the_mean_size": 11.3, "mean_absolute_difference_in_changes_between_members_as_percent_of_their_mean_size": 20.5}, "B2GP-PLYP-D3(BJ) against ωB97M-V": {"on_each_member's_sign": {"agree": 3, "disagree": 0}, "on_each_pair's_order": {"agree": 2, "disagree": 0, "too_close_to_tell": 1}, "mean_difference": 0.02, "mean_absolute_difference_as_percent_of_the_mean_size": 5.7, "mean_absolute_difference_in_changes_between_members_as_percent_of_their_mean_size": 7.7}, "CCSD(T) against ωB97M-V": {"on_each_member's_sign": {"agree": 3, "disagree": 0}, "on_each_pair's_order": {"agree": 2, "disagree": 0, "too_close_to_tell": 1}, "mean_difference": 0.0267, "mean_absolute_difference_as_percent_of_the_mean_size": 7.5, "mean_absolute_difference_in_changes_between_members_as_percent_of_their_mean_size": 12.8}}}, {"quantity": "the threshold at 0 K of dissociative ionisation, in eV", "methods_and_checks": ["A threshold is the least energy that an electron has to bring for the parts at rest, with no barrier or resonance calculated, and a negative one means that the step gives out energy. Single points in PySCF, in a triple-zeta basis with diffuse functions (quadruple zeta for CCSD(T)), on ωB97X-D3(BJ) structures, with a shared spin–orbit shift and, unless the value is vertical, zero-point energy. A member may never have been made. Each ion has the lowest form that any start reached. Other isomers weren't searched for, and may lie lower. The check that follows covers only the members that are marked as within it. On 16 measured thresholds of dissociative ionisation (of halomethanes, three hydrides and three carbonyls), ωB97M-V is off by a mean of 0.25 eV (2.1%), which passes the limit of 3% that was set beforehand, as do its trends."], "members": [{"member": "e⁻ + AsH2Cl → AsH2⁺ + Cl + 2 e⁻ (X = H)", "ωB97M-V": 12.44, "PBE0-D3(BJ)": 12.63, "r²SCAN-D4": 12.78, "B2GP-PLYP-D3(BJ)": 12.41, "CCSD(T)": 12.42}, {"member": "e⁻ + AsF2Cl → AsF2⁺ + Cl + 2 e⁻ (X = F)", "ωB97M-V": 12.49, "PBE0-D3(BJ)": 12.63, "r²SCAN-D4": 12.68, "B2GP-PLYP-D3(BJ)": 12.46, "CCSD(T)": 12.48}, {"member": "e⁻ + AsClBr2 → AsBr2⁺ + Cl + 2 e⁻ (X = Br)", "ωB97M-V": 11.5, "PBE0-D3(BJ)": 11.51, "r²SCAN-D4": 11.51, "B2GP-PLYP-D3(BJ)": 11.4, "CCSD(T)": 11.43}], "agreement": {"margin": 0.05, "all methods": {"on_each_member's_sign": {"agree": 3, "disagree": 0}, "on_each_pair's_order": {"agree": 2, "disagree": 1}}, "PBE0-D3(BJ) against ωB97M-V": {"on_each_member's_sign": {"agree": 3, "disagree": 0}, "on_each_pair's_order": {"agree": 2, "disagree": 0, "too_close_to_tell": 1}, "mean_difference": 0.113, "mean_absolute_difference_as_percent_of_the_mean_size": 0.9, "mean_absolute_difference_in_changes_between_members_as_percent_of_their_mean_size": 18.2}, "r²SCAN-D4 against ωB97M-V": {"on_each_member's_sign": {"agree": 3, "disagree": 0}, "on_each_pair's_order": {"agree": 2, "disagree": 0, "too_close_to_tell": 1}, "mean_difference": 0.18, "mean_absolute_difference_as_percent_of_the_mean_size": 1.5, "mean_absolute_difference_in_changes_between_members_as_percent_of_their_mean_size": 33.3}, "B2GP-PLYP-D3(BJ) against ωB97M-V": {"on_each_member's_sign": {"agree": 3, "disagree": 0}, "on_each_pair's_order": {"agree": 2, "disagree": 0, "too_close_to_tell": 1}, "mean_difference": -0.0533, "mean_absolute_difference_as_percent_of_the_mean_size": 0.4, "mean_absolute_difference_in_changes_between_members_as_percent_of_their_mean_size": 7.1}, "CCSD(T) against ωB97M-V": {"on_each_member's_sign": {"agree": 3, "disagree": 0}, "on_each_pair's_order": {"agree": 2, "disagree": 0, "too_close_to_tell": 1}, "mean_difference": -0.0333, "mean_absolute_difference_as_percent_of_the_mean_size": 0.3, "mean_absolute_difference_in_changes_between_members_as_percent_of_their_mean_size": 6.1}}}, {"quantity": "the threshold at 0 K of dissociative attachment, with the electron on what remains, in eV", "methods_and_checks": ["A threshold is the least energy that an electron has to bring for the parts at rest, with no barrier or resonance calculated, and a negative one means that the step gives out energy. Single points in PySCF, in a triple-zeta basis with diffuse functions (quadruple zeta for CCSD(T)), on ωB97X-D3(BJ) structures, with a shared spin–orbit shift and, unless the value is vertical, zero-point energy. A member may never have been made. Each ion has the lowest form that any start reached. Other isomers weren't searched for, and may lie lower. Thresholds of attachment aren't checked against measurements."], "members": [{"member": "e⁻ + AsH2Cl → AsH2⁻ + Cl (X = H)", "ωB97M-V": 1.94, "PBE0-D3(BJ)": 1.98, "r²SCAN-D4": 1.95, "B2GP-PLYP-D3(BJ)": 1.94, "CCSD(T)": 1.85}, {"member": "e⁻ + AsF2Cl → AsF2⁻ + Cl (X = F)", "ωB97M-V": 2.32, "PBE0-D3(BJ)": 2.4, "r²SCAN-D4": 2.5, "B2GP-PLYP-D3(BJ)": 2.33, "CCSD(T)": 2.32}, {"member": "e⁻ + AsClBr2 → AsBr2⁻ + Cl (X = Br)", "note": "The methods disagree on the spin of AsBr2⁻: the triplet is lower in PBE0-D3(BJ) and r²SCAN-D4, by up to 0.12 eV. The relaxed AsBr2⁻ is taken as the singlet in every method.", "ωB97M-V": 1.18, "PBE0-D3(BJ)": 1.31, "r²SCAN-D4": 1.37, "B2GP-PLYP-D3(BJ)": 1.21, "CCSD(T)": 1.11}], "agreement": {"margin": 0.05, "all methods": {"on_each_member's_sign": {"agree": 3, "disagree": 0}, "on_each_pair's_order": {"agree": 3, "disagree": 0}}, "PBE0-D3(BJ) against ωB97M-V": {"on_each_member's_sign": {"agree": 3, "disagree": 0}, "on_each_pair's_order": {"agree": 3, "disagree": 0}, "mean_difference": 0.0833, "mean_absolute_difference_as_percent_of_the_mean_size": 4.6, "mean_absolute_difference_in_changes_between_members_as_percent_of_their_mean_size": 7.9}, "r²SCAN-D4 against ωB97M-V": {"on_each_member's_sign": {"agree": 3, "disagree": 0}, "on_each_pair's_order": {"agree": 3, "disagree": 0}, "mean_difference": 0.127, "mean_absolute_difference_as_percent_of_the_mean_size": 7.0, "mean_absolute_difference_in_changes_between_members_as_percent_of_their_mean_size": 15.8}, "B2GP-PLYP-D3(BJ) against ωB97M-V": {"on_each_member's_sign": {"agree": 3, "disagree": 0}, "on_each_pair's_order": {"agree": 3, "disagree": 0}, "mean_difference": 0.0133, "mean_absolute_difference_as_percent_of_the_mean_size": 0.7, "mean_absolute_difference_in_changes_between_members_as_percent_of_their_mean_size": 2.6}, "CCSD(T) against ωB97M-V": {"on_each_member's_sign": {"agree": 3, "disagree": 0}, "on_each_pair's_order": {"agree": 3, "disagree": 0}, "mean_difference": -0.0533, "mean_absolute_difference_as_percent_of_the_mean_size": 2.9, "mean_absolute_difference_in_changes_between_members_as_percent_of_their_mean_size": 7.9}}}]}